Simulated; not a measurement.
{"compound": "Yb(hmds)2(tmeda)", "formula": "C18H52N4Si4Yb", "g_per_mol": 610.0, "ligands_with_charges_guessed_from_their_bond_lengths": {"hmds": "C[Si](C)(C)[N-][Si](C)(C)C, bound by 1 N", "tmeda": "CN(C)CCN(C)C, bound by 2 N"}, "crystal": "The start is a measured structure (at 223 K, Sheng Yang et al., 2012, doi:10.1039/c2cc34451c; COD 7108369). As it's used here, it's in C2/c and is made of molecules, with 2 C18H52N4Si4Yb in a primitive cell.", "method": "Plane-wave PAW DFT in VASP 6.6.1, at 520 eV, without spin–orbit coupling. rev-vdW-DF2 relaxed the crystal, with its cell and in its starting symmetry unless a mode at Γ proved clearly unstable, and the free molecule. r²SCAN-D4, r²SCAN+rVV10 and, in all but the dearest crystals, PBE0-D4 are single points on those structures. The compound is taken to stay this crystal and to evaporate whole: melting, other crystal forms, the loss of a ligand and decomposition weren't calculated, so a value doesn't show that it can be sublimed. Each molecule is in a cube that keeps it over 9 Å from its images, with a dipole correction. The crystal's k-mesh is 2×2×1 for its energies, in a primitive cell of 8.6×9.6×20.0 Å, and repeats over at least 10.5 Å for its relaxation. PBE0's exact exchange is cut off at 7 Å in both phases. No larger or smaller molecule was tried in the vapour. Its vibrations weren't calculated, so it has no vapour pressure, and the crystal's stability is untested.", "known_errors": ["In a check against measurements, rev-vdW-DF2 met our marks for enthalpies and temperatures, but missed our mark for changes between like compounds. They're mostly halides, carbonyls, cyclopentadienyls and β-diketonates, with no amide or alkoxide. Some vibrations, single points and gases' shapes were redone after its first scores.", "On 69 measured crystals the enthalpy's mean error was 13% in rev-vdW-DF2, 13% in r²SCAN-D4, 19% in r²SCAN+rVV10 and 11% in PBE0-D4, with biases of +8%, +3%, +17% and +3%. Part of that is the measurements', as two of one compound differ by 13% on average, in the 39 that have several. In rev-vdW-DF2 the change between 92 like pairs was off by 14 kJ/mol (81% of its mean size), with the right sign in 40 of the 53 changes of 10 kJ/mol or more.", "On 29, the kelvins at which a measured pressure is reached were off by 8%, 12%, 8% and 12%, in that order of methods, and the pressures by a mean 1.0, 1.6, 1.0 and 1.7 powers of ten. For the 16 metal-organics, hypothetical packings included, log10 of the calculated pressure over the measured one averaged +1.2, +1.9, +0.1 and +2.4, and 9 M(acac)3's entropies of sublimation were 12 to 20% too high, which r²SCAN+rVV10's high enthalpies offset.", "Hypothetical packings were off by 24% in 25 enthalpies and 15% in 6 temperatures, in rev-vdW-DF2. The worst temperature, ZrBr4's, was off by -44%.", "A second DFT program, our DFT code, repeated 44 early crystals' static energies on the same structures. It differed by a mean 1.5% in r²SCAN+rVV10, but was always lower in rev-vdW-DF2: by 4 to 7% for compounds with carbon, and by up to 18% for halides.", "In small crystals, 680 eV (six tested) or finer grids (five) moved the static energies by 0.6% at most. Another 3 Å on the least vacuum and the mesh's least repeat (eleven) moved them by up to 0.3%, or 2% in SbI3. A larger cell for the vibrations moved six crystals' entropies by up to 1.6%, and their lowest optical modes by up to 7%, but in 39 whose first cell had forces of over 0.04 eV/Å it moved the entropy by up to 6%, and in 17 of those a low mode by 10 to 58%. ", "For a random 30 early molecules of over 35 atoms, a longer search of the gas's shapes, from another seed, gained at most 0.6 kJ/mol (0.3% of the static energy). "], "spin": {"net_unpaired_electrons": "0", "about": "No other spin of the crystal's own molecule was calculated. The 4f shell of Yb is held in the core, and isn't counted."}, "sublimation": [{"change": "Yb(hmds)2(tmeda), crystal → Yb(hmds)2(tmeda), gas", "static_energy_kJ_per_mol": {"rev-vdW-DF2": 160.0, "r²SCAN-D4": 143.1, "r²SCAN+rVV10": 161.2, "PBE0-D4": 139.0, "range": "22.2 kJ/mol, 15% of their mean size"}, "enthalpy_at_298_K_kJ_per_mol_guessed_as_2RT_less": {"rev-vdW-DF2": 155.1, "r²SCAN-D4": 138.1, "r²SCAN+rVV10": 156.2, "PBE0-D4": 134.0, "range": "22.2 kJ/mol, 15% of their mean size"}}], "parts_of_the_first_static_energy_kJ_per_mol": {"parting_the_rigid_molecules_in_rev-vdW-DF2": 168.3, "their_relaxing_in_the_gas_in_rev-vdW-DF2": -8.3, "the_D4_term_of_r²SCAN-D4": 94.7, "the_D4_term_of_PBE0-D4": 145.1}, "in_rev-vdW-DF2": {"mean_bonds_Å": {"measured": {"Yb–N": 2.474}, "relaxed_crystal": {"Yb–N": 2.426}, "gas": {"Yb–N": 2.434}}, "crystal": {"density_g_per_cm3": 1.406, "short_contacts_between_molecules_Å": {"H···H": 2.2, "C···H": 2.92, "C···C": 3.74}, "space_group": "C2/c", "hall_symbol": "-C 2yc", "cell_Å_and_degrees": [8.568, 17.157, 20.04, 90.0, 102.025, 90.0], "fractional_sites": "Yb 0.0000 0.0630 0.2500; Si 0.7359 0.1173 0.0951; Si 0.0778 0.1778 0.1327; N 0.9183 0.1269 0.1482; N 0.1115 0.9425 0.2009; C 0.2798 0.9410 0.1945; C 0.0096 0.9380 0.1318; C 0.0824 0.8741 0.2416; C 0.7399 0.0740 0.0085; C 0.6225 0.2125 0.0778; C 0.6009 0.0499 0.1328; C 0.2509 0.1604 0.2077; C 0.1505 0.1479 0.0535; C 0.5536 0.7877 0.1278; H 0.3086 0.8857 0.1711; H 0.3581 0.9468 0.2453; H 0.3034 0.9892 0.1620; H 0.8827 0.9436 0.1336; H 0.0271 0.8817 0.1072; H 0.0391 0.9863 0.1007; H 0.0970 0.8194 0.2137; H 0.1757 0.8731 0.2886; H 0.8005 0.0169 0.0132; H 0.8024 0.1122 0.9783; H 0.6172 0.0653 0.9788; H 0.5974 0.2369 0.1255; H 0.5075 0.2046 0.0416; H 0.1918 0.7563 0.0560; H 0.6481 0.9900 0.1416; H 0.4853 0.0451 0.0964; H 0.5762 0.0723 0.1811; H 0.2252 0.1813 0.2565; H 0.3584 0.1913 0.1995; H 0.2864 0.0984 0.2141; H 0.1791 0.0852 0.0537; H 0.2594 0.1804 0.0496; H 0.0602 0.1601 0.0069; H 0.4501 0.8056 0.0883; H 0.6602 0.8155 0.1151; H 0.5371 0.8113 0.1771"}, "gas": {"Yb(hmds)2(tmeda)": {"search": "The learned potential OrbMol-v2 relaxed 40 shaken starts, with any groups turned, and no other isomer tried. DFT relaxed the shape that it has in the crystal's start, and the potential's lowest. They ended within 0.3 kJ/mol.", "ligand_atoms_at_bonding_distance": "Yb has 4 N", "dipole_D": 7.74, "structure_Å": "Yb 0.231 -0.232 0.043; Si -2.836 -2.099 0.006; Si 2.125 2.813 -0.138; Si -2.118 -0.045 -2.125; Si -0.297 2.470 1.677; N -1.799 -0.958 -0.722; N 0.849 1.912 0.546; N 1.626 -2.030 -1.173; N 1.748 -1.359 1.799; C 2.200 -1.730 -2.497; C 0.655 -3.131 -1.330; C 1.201 -1.685 3.128; C 2.823 -0.362 1.976; C 2.718 -2.428 -0.261; C 2.282 -2.594 1.189; C -3.183 -3.626 -1.065; C -4.522 -1.405 0.514; C -2.050 -2.763 1.604; C 3.438 3.369 1.112; C 1.570 4.369 -1.062; C 3.051 1.757 -1.418; C -0.550 0.977 -2.479; C -2.445 -1.064 -3.688; C -3.531 1.200 -1.967; C 0.427 3.090 3.314; C -1.400 0.981 2.118; C -1.463 3.815 1.040; H 2.737 -2.610 -2.906; H 2.900 -0.887 -2.426; H 1.394 -1.466 -3.196; H 0.171 -3.368 -0.374; H 1.155 -4.044 -1.716; H -0.139 -2.818 -2.020; H 1.981 -2.128 3.782; H 0.370 -2.397 3.033; H 0.831 -0.769 3.609; H 2.407 0.540 2.441; H 3.640 -0.772 2.606; H 3.240 -0.058 1.007; H 3.168 -3.388 -0.599; H 3.512 -1.667 -0.336; H 3.155 -2.963 1.772; H 1.504 -3.370 1.267; H -2.255 -4.142 -1.362; H -3.718 -3.356 -1.990; H -3.808 -4.354 -0.521; H -4.410 -0.505 1.141; H -5.105 -2.146 1.085; H -5.120 -1.120 -0.367; H -1.069 -3.240 1.426; H -2.696 -3.533 2.059; H -1.916 -1.966 2.353; H 3.016 4.060 1.860; H 4.266 3.893 0.606; H 3.872 2.517 1.663; H 0.797 4.134 -1.812; H 2.415 4.848 -1.584; H 1.143 5.115 -0.371; H 3.467 0.832 -0.981; H 3.904 2.319 -1.834; H 2.401 1.479 -2.263; H -0.299 1.691 -1.672; H -0.690 1.579 -3.393; H 0.340 0.349 -2.670; H -1.648 -1.805 -3.868; H -2.506 -0.415 -4.578; H -3.395 -1.617 -3.618; H -4.505 0.693 -1.872; H -3.585 1.864 -2.846; H -3.401 1.833 -1.073; H 1.004 4.019 3.174; H 1.107 2.348 3.767; H -0.371 3.304 4.044; H -1.960 0.578 1.253; H -2.154 1.278 2.865; H -0.835 0.149 2.578; H -0.926 4.762 0.864; H -2.274 4.021 1.758; H -1.925 3.516 0.084"}}}, "run_times": ["r²SCAN single point on a molecule, to choose its spin, in VASP (79 atoms): 75 s on 32 vCPUs (AMD EPYC).", "rev-vdW-DF2 relaxation of a crystal and its cell in VASP (158 atoms): 3,861 s on 16 vCPUs (AMD EPYC).", "single points on a crystal, up to r²SCAN+rVV10, in VASP (158 atoms): 1,129 s on 16 vCPUs (AMD EPYC).", "single points on a crystal, up to PBE0, in VASP (158 atoms): 10,317 s on 16 vCPUs (AMD EPYC).", "rev-vdW-DF2 single point on a molecule in its crystal's shape, in VASP (79 atoms): 207 s on 32 vCPUs (AMD EPYC).", "a search of a molecule's shapes, with the learned potential OrbMol-v2 (79 atoms): 402 s on 8 vCPUs (AMD EPYC).", "rev-vdW-DF2 relaxation of a molecule in VASP, 2 runs (79 atoms): 698 to 1,235 s each on 32 vCPUs (AMD EPYC, Intel Xeon).", "single points on a molecule, up to r²SCAN+rVV10, in VASP (79 atoms): 376 s on 32 vCPUs (AMD EPYC).", "single points on a molecule, up to PBE0, in VASP (79 atoms): 359 s on 32 vCPUs (Intel Xeon)."]}